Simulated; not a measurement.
{"formula": "Fe15Rh", "space_group": "Pm-3m", "property": "orbital make-up of the electronic states", "method": {"name": "r²SCAN, with Löwdin's projections of the states", "program": "our DFT code", "known_error": "In our tests on 61 crystals, our DFT code and VASP agreed within 0.05 eV on a centre and 1 point on a share nine times in ten, but another choice of orbitals often changes a share by 10 to 60% of itself, and typically moves a centre by 0.1 eV, or by 0.3 for an early metal's d and 0.7 for a metal's p."}, "notes": ["Our DFT code projects the states on free atoms' orbitals, made orthogonal by Löwdin's method, and our own script averages over energy, so counts and shares are approximate.", "A shell's centre is the mean energy of the middle 80% of its filled states, over all its element's atoms, and its marks are the means around their 10% and 90% points. Its count includes its share of the bonds, so a formally empty shell has one too.", "Energies are from the Fermi level, and states are counted down to −12 eV. A shell may have gaps between its marks, so its centre is a mean and needn't be a level. Weight in a distant band can pull a mark far out, and the centre too.", "Densities of states are of both spins, and are converged to about 5%, except beside narrow peaks and in dips. Those at the Fermi level are averaged over about 0.1 eV, so beside a steep edge they take in its tail.", "The rest of the states lies in shells that aren't named, such as most elements' outer s, or in no orbital, as between the atoms. Most metals' empty p shells aren't projected on, so their neighbours' counts and shares take in part of that weight.", "The remaining notes are on the crystal's structure and ground state.", "r²SCAN puts the magnetic metals Cr, Fe and Co too low in energy beside many of their compounds, so one that has been made can seem unstable, most of all where that element is among its competing phases.", "r²SCAN can give a metal moments that are too large, or that the real one lacks, and can choose the wrong order."], "caution": "The crystal's structure or ground state is in some doubt; see the notes after the results.", "values": {"filled_shells": {"Fe 3d": {"electrons_per_atom": 6.7, "centre_eV": -2.38, "lower_mark_eV": -4.5, "upper_mark_eV": -0.7}, "Rh 4d": {"electrons_per_atom": 8.4, "centre_eV": -3.11, "lower_mark_eV": -5.1, "upper_mark_eV": -1.0}}, "states_at_the_fermi_level_per_eV_per_atom": 0.75, "mean_states_per_eV_per_atom_in_ranges_from_the_fermi_level": {"−1.5 to 0 eV": 1.47, "−0.3 to 0 eV": 0.81, "0 to 0.3 eV": 0.56, "0 to 1.5 eV": 0.5}, "shares_at_the_fermi_level_percent": {"Fe 3d": 85, "Rh 4d": 3, "the rest": 12}, "states_at_the_fermi_level_per_eV_per_atom_of_its_element": {"Fe 3d": 0.68, "Rh 4d": 0.33}}, "structure": {"cell": {"a": 5.758}, "sites": [["Fe", "1a", 0, 0, 0], ["Fe", "3c", 0, 0.5, 0.5], ["Fe", "3d", 0.5, 0, 0], ["Fe", "8g", 0.2473, 0.2473, 0.2473], ["Rh", "1b", 0.5, 0.5, 0.5]], "relaxed_in": "r²SCAN", "starting_structure": "a guess, made by putting other elements into another crystal's structure, and relaxing or resizing it with learned potentials"}, "ground_state": {"method": "r²SCAN", "program": "our DFT code", "energy_above_hull_meV_per_atom": 3, "magnetic_order": "ferromagnetic"}, "notes_on_the_results": {"notes": ["Within 1.5 eV of the Fermi level the density of states, per eV and atom and averaged over about 0.1 eV, is highest (1.89) at −1.00 eV. It stays above half of that from −2.58 to −0.33 eV, which reaches beyond those 1.5 eV. Within 1.5 eV of the Fermi level it is lowest (0.30) at +0.45 eV.", "The remaining notes are on the crystal's structure and ground state.", "The ground state leaves out spin–orbit coupling, which is strong on Rh, and can change or remove the moments, and with them the order and any gap."]}, "run_times": {"this_property": ["Our DFT code, r²SCAN single point with density of states (16 atoms, 6×6×6 k-mesh, 12×12×12 k-mesh for the density of states, spin-polarised): 41 s on 16 vCPUs (AMD EPYC)."]}}